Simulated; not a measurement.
{"formula": "Ir2CrGe", "space_group": "I4/mmm", "property": "altermagnetism and spin splitting", "method": {"name": "r²SCAN", "program": "dft", "known_error": "Its classing of a given order agreed with a second analysis for all 137 antiferromagnets in our tests, so it is as sure as the calculated order and structure."}, "notes": ["The values leave out spin–orbit coupling.", "The remaining notes are on the crystal's structure and ground state.", "r²SCAN puts the magnetic metals Cr, Fe and Co too low in energy beside many of their compounds, so one that has been made can seem unstable, most of all where that element is among its competing phases.", "r²SCAN can give a metal moments that are too large, or that the real one lacks, and can choose the wrong order."], "values": {"is_altermagnet": false, "largest_spin_moment_within_a_sphere_μB": 2.67}, "structure": {"cell": {"a": 3.943, "c": 7.12}, "sites": [["Ir", "4d", 0, 0.5, 0.25], ["Cr", "2a", 0, 0, 0], ["Ge", "2b", 0, 0, 0.5]], "relaxed_in": "r²SCAN", "starting_structure": "a calculated one from the Alexandria database"}, "ground_state": {"method": "r²SCAN", "program": "dft", "energy_above_hull_meV_per_atom": 12, "magnetic_order": "antiferromagnetic"}, "notes_on_the_results": {"notes": ["In the calculated order, spins are parallel out to 3.94 Å, and opposed in all of the Cr–Cr pairs at 4.52 Å and in none at 5.58 Å. The real crystal's pattern can be another.", "It isn't an altermagnet, since a translation takes one spin's atoms to the other's, which makes the two spins' bands the same at every k-point. None of the orders that were searched is one."]}}